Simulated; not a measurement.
{"property": "capture of carriers at a defect's level", "host": "α-quartz SiO₂", "formula": "SiO2", "space_group": "P3_221", "defect": "Hf on a site of Si next to Mg on a site of Si", "symbol": "Hf_Si–Mg_Si", "level": "(0/-1)", "series": ["Capture at the levels of Hf_Si–Mg_Si in α-quartz SiO₂", "Capture at the (0/-1) level of Hf_Si in α-quartz SiO₂, alone and with a neighbouring defect", "Capture at the (0/-1) level of Mg_Si in α-quartz SiO₂, alone and with a neighbouring defect"], "method": "Every value is calculated by DFT, and not measured, in our plane-wave PAW DFT code. Each is under its method's name: the screened hybrid HSE06; DD-r²SCAN, which is r²SCAN with a share of 1/ε∞ = 0.417 of unscreened exact exchange; the middle-range hybrid HISS; or plain r²SCAN, whose gap is too narrow. The cell has 144 sites, on r²SCAN's lattice, with one mean-value k-point and smooth cutoffs centred on 510 eV (HSE06 and HISS) and 540 eV (DD-r²SCAN and r²SCAN). Each charge's start came from a search of many sites, shapes and spins in r²SCAN and HSE06, on an earlier build. HSE06 relaxed those starts. To find two states that a downhill path joins, one charge's structure is then given the other charge and relaxed. Each method relaxed both states at those spins, and followed each along the line through the minima, with closed shells kept unpolarised. Lower electronic states were searched for at both minima's structures, and not at the other points. The points take a looser SCF tolerance than the default, which moved a test's energy by under 0.2 meV. Where the carrier leaves its orbital on the defect, the difference of the two curves is extended as a straight line. Levels have Kumagai and Oba's correction (Phys. Rev. B 89, 195205), and count from that method's own band edges. The ions beyond the cell are added, as a second vibration that a point charge displaces, to the relaxation energies, Huang–Rhys factors, light, barriers and cross-sections. Cross-sections follow Alkauskas, Yan and Van de Walle (Phys. Rev. B 90, 075202), on each method's anharmonic curves. All take HSE06's electron–phonon coupling with the bands within 26 meV of the edge, uncorrected for the cell's charge, and a point charge's Sommerfeld factor at HSE06's harmonic mean mass. That analysis is by our own code. There is no spin–orbit coupling, dispersion term, vibrational entropy or narrowing of the gap by vibrations.", "lab_check": {"result": "This kind missed most of the marks that were set before it was compared with measurements. Only its levels passed. The figures are HSE06's, mostly for Si, Ge and GaN, and no gate oxide or silicon nitride was checked.", "levels": "Passed in HSE06 and DD-r²SCAN, and missed in the other two. 55 of 57 were found, and missed by 0.13 eV on average (10% of the gap), and by up to 0.67. DD-r²SCAN's missed by 0.13, HISS's by 0.18 and r²SCAN's by 0.28. Differences within a host missed by 0.14 eV, which is 90% of their mean size, though those over 0.2 eV had the right sign in 93% of pairs. The only three in oxides (Ga₂O₃ and ZnO) were all about 0.4 eV too shallow (34 to 71% of their depth). HSE06's gaps of GaN and AlN are 8% too narrow, and the other hybrids' 5 to 16% too wide. Oxides' gaps may be further off.", "relaxation_energies": "Missed. 20 were too large by 0.17 eV on average (53% of the measured mean), as an offset and not a factor, and the other hybrids' were larger still. In GaN about 0.07 eV of that comes from how the measured ones are defined. Changes within a host were good to 28%, and those over 0.1 eV had the right sign in 96% of pairs. Ten phonon energies were 37% too low, largely as they leave out the ions beyond the cell.", "light": "Missed. All 16 energies were too low, by 0.45 eV on average (17%; DD-r²SCAN's missed by 12% and HISS's by 11%) and by up to 1.3 in ZnO, though changes over 0.2 eV within a host all had the right sign. Ten widths in GaN were within 11% on average, but their order was unreliable.", "cross_sections": "Missed badly. 30 of 44 got a value. The 16 that release under three times their relaxation energy were off by a median factor of 10, and by up to 10⁵. The other 14 were off by a median factor of about 6,000, and by up to 10¹⁰ or more, nearly all too low, as were all 7 at attractive centres.", "barriers": "Missed. The cross-sections' own had a value for only 11, which missed by 0.02 eV on average, or as much as their size. Of the 16 classical barriers on the curves, 8 were under 0.1 eV, and the rest were 0.12 to 2.3 eV. So a high barrier or a small cross-section here doesn't show that the real capture is slow."}, "known_error": "A random sample, of 69 levels of 25 defects, was repeated in HSE06 in a cell about twice as large, at one k-point. In gaps over 2 eV the levels moved by 0.3% of the gap on average, the relaxation energies by 1.5% of their mean and the barriers by 5% of theirs. In narrower gaps those were 1.3%, 7% and 27%, the last mostly in a few cases. Cross-sections typically moved under twofold, but at worst by over 10⁵ (in Ge). By the later, fuller set of those repeats, about one in nine distances between the minima, and one in seven Huang–Rhys factors, moved by 10% or more. Searching 26 crossings in all coordinates changed their barriers by about 20% of their mean, and lowered 5 by over 0.1 eV. In a small cell, VASP's HSE06 repeated 172 sums of the two relaxation energies to 0.3% of their mean in the wider gaps, and to 0.5% in the narrower. In one more it ended in another electronic state, and was 55% higher. A barrier that rests on an extended curve is rough. Searching 61 defects again, with three times the random moves, found a lower state at 7 of their 183 stable charges (4%).", "definitions": "Q is the mass-weighted distance along the straight line from the higher charge's minimum (x = 0) to the lower's (x = 1). A charge's relaxation energy is its energy at the other's structure above its own minimum. Its phonon energy is from the cell's curvature along Q about that minimum, and its Huang–Rhys factor counts the phonons in its relaxation. A barrier on the curves is the least classical energy at which the two states meet, with the carrier at its band's edge. Tunnelling or a crossing off the line can make a real activation energy far lower, and a repulsive centre's field adds to it. Marcus's is (released − λ)²/4λ, for the mean relaxation energy λ, where the two are within twofold. A capture is inverted if it releases more than the final charge's relaxation energy. Light's energies are vertical ones, between the level and that band's edge. They're given where they lie in the gap and both charges keep the carrier on the defect, and don't show that it glows. A width is at half height, for a Gaussian. It takes one vibration along the line for all those in the cell, and so is narrower than they would give wherever soft and stiff ones both take part. A cross-section is for direct capture by many phonons alone, into one final structure, and is the coefficient over √(3kT/m), with the density-of-states mass. It leaves out capture through excited or hydrogen-like states, other vibrations, Auger capture and light, so a real one can be far larger. The carrier is taken to be in its band, though many oxides trap holes by themselves. A host's atom between the sites, with an empty site beside it, has sometimes just swung aside by about 1 Å, with its bonds whole. A small v is a vacancy.", "notes_with_values_in_HSE06_unless_they_name_another_method": ["Some of these results are doubtful; see the notes after them."], "band_gap_eV": {"HSE06": 7.82, "DD-r²SCAN": 10.58, "HISS": 8.97, "r²SCAN": 6.61}, "level_above_valence_band_eV": {"HSE06": 3.58, "DD-r²SCAN": 4.94, "HISS": 4.23, "r²SCAN": 2.45}, "distance_between_the_minima_u½Å": {"HSE06": 7.84, "DD-r²SCAN": 9.32, "HISS": 8.88, "r²SCAN": 7.63}, "longest_move_of_an_atom_Å": {"HSE06": 0.86, "DD-r²SCAN": 1.01, "HISS": 0.99, "r²SCAN": 0.84}, "part_of_each_relaxation_energy_from_ions_beyond_the_cell_eV": 0.33, "states": [{"charge": 0, "net_spin_μB": 0, "structure_in_HSE06": "One O lies between the sites, with 1 O at 1.43 Å and 1 Hf at 2.08 Å. One Hf lies about midway between a 4-fold site of Si and a 2-fold site of O, both empty, with 5 O at 1.91 to 2.31 Å. One Mg lies between the sites, with 4 O at 1.83 to 2.18 Å. A 4-fold site of Si is empty, 1.48 Å from the O, 2.21 Å from the Hf and 1.46 Å from the Mg.", "relaxation_energy_eV": {"HSE06": 3.54, "DD-r²SCAN": 4.75, "HISS": 4.55, "r²SCAN": 2.45}, "phonon_energy_meV": {"HSE06": 40, "DD-r²SCAN": 45, "HISS": 46, "r²SCAN": 37}, "Huang_Rhys_factor": {"HSE06": 82.0, "DD-r²SCAN": 100.0, "HISS": 95.0, "r²SCAN": 60.0}}, {"charge": -1, "net_spin_μB": 1, "structure_in_HSE06": "One Hf lies 0.60 Å from a 4-fold site of Si, with 5 O at 1.92 to 2.39 Å. One Mg lies 0.70 Å from a 4-fold site of Si, with 4 O at 1.83 to 2.03 Å. Those two atoms are 3.15 Å apart.", "relaxation_energy_eV": {"HSE06": 4.55, "DD-r²SCAN": 5.3, "HISS": 5.04, "r²SCAN": 4.33}, "phonon_energy_meV": {"HSE06": 23, "DD-r²SCAN": 20, "HISS": 20, "r²SCAN": 24}, "Huang_Rhys_factor": {"HSE06": 190.0, "DD-r²SCAN": 250.0, "HISS": 240.0, "r²SCAN": 170.0}}], "electron_capture": {"reaction": "Hf_Si–Mg_Si(0) + e⁻ → Hf_Si–Mg_Si(-1)", "centre": "neutral", "energy_released_eV": {"HSE06": 4.25, "DD-r²SCAN": 5.64, "HISS": 4.74, "r²SCAN": 4.16}, "barrier_rests_on_an_extended_curve_in": "HSE06, DD-r²SCAN, HISS and r²SCAN", "barrier_on_the_curves_eV": {"HSE06": 0.02, "DD-r²SCAN": 0.0, "HISS": 0.02, "r²SCAN": 0.01}, "Marcus's_barrier_eV": {"HSE06": 0.0, "DD-r²SCAN": 0.02, "HISS": 0.0, "r²SCAN": 0.04}, "emitted_light_eV": {"DD-r²SCAN": 0.34}, "absorbed_light_that_frees_the_carrier_eV": {"HSE06": 7.79, "DD-r²SCAN": 10.39}, "doubts_on_the_cross_section": "In HSE06 and HISS the curves cross close to the minimum at which the coupling was taken, where a coupling that is linear in the move vanishes, so the cross-section may be off tenfold or more, mostly by being too small. The coupling was taken at a minimum beyond the stretch over which the curves follow one orbital, so it may be another orbital's.", "direct_multiphonon_cross_section_at_300_K_cm²": {"HSE06": 2e-15, "HISS": 1.6e-15}, "its_range_among_the_hybrids_in_decades": 0.1, "in_HSE06": {"coupling_eV_per_u½Å": 0.2, "coupling_taken_at": "Hf_Si–Mg_Si(0)", "Sommerfeld_factor_at_300_K": 1.0, "coefficient_at_300_K_cm³_per_s": 3.3e-08, "cross_section_cm²": {"150 K": 2.4e-15, "450 K": 1.8e-15}, "its_activation_energy_near_300_K_eV": -0.01}}, "hole_capture": {"reaction": "Hf_Si–Mg_Si(-1) + h⁺ → Hf_Si–Mg_Si(0)", "centre": "attractive", "energy_released_eV": {"HSE06": 3.58, "DD-r²SCAN": 4.94, "HISS": 4.23, "r²SCAN": 2.45}, "barrier_on_the_curves_eV": {"HSE06": 0.0, "DD-r²SCAN": 0.01, "HISS": 0.03, "r²SCAN": 0.0}, "Marcus's_barrier_eV": {"HSE06": 0.01, "DD-r²SCAN": 0.0, "HISS": 0.02, "r²SCAN": 0.07}, "emitted_light_eV": {"DD-r²SCAN": 0.19}, "absorbed_light_that_frees_the_carrier_eV": {"DD-r²SCAN": 10.25}, "doubts_on_the_cross_section": "The coupling was taken at a minimum beyond the stretch over which the curves follow one orbital, so it may be another orbital's. A value over 1.0e-14 cm² passes what s-wave scattering allows at 300 K, so it only shows that the capture is very fast.", "direct_multiphonon_cross_section_at_300_K_cm²": {"HSE06": 1.3e-12, "DD-r²SCAN": 1.2e-12, "HISS": 8.2e-13, "r²SCAN": 1.2e-12}, "its_range_among_the_hybrids_in_decades": 0.2, "in_HSE06": {"coupling_eV_per_u½Å": 0.0082, "coupling_taken_at": "Hf_Si–Mg_Si(0)", "Sommerfeld_factor_at_300_K": 63.0, "coefficient_at_300_K_cm³_per_s": 7.2e-06, "cross_section_cm²": {"150 K": 2.6e-12, "450 K": 8e-13}, "its_activation_energy_near_300_K_eV": -0.03}}, "agreement_between_methods": {"the_level_lies": {"in the gap's lower half": "HSE06, DD-r²SCAN, HISS and r²SCAN"}, "the_lower_barrier_on_the_curves_is": {"neither, within 0.05 eV or both too high": "HSE06, DD-r²SCAN, HISS and r²SCAN"}, "the_electron's_capture_is": {"not inverted": "HSE06, HISS and r²SCAN", "inverted": "DD-r²SCAN"}, "the_hole's_capture_is": {"inverted": "HSE06 and DD-r²SCAN", "not inverted": "HISS and r²SCAN"}, "range_of_λ_among_the_hybrids_as_percent_of_its_mean": 21}, "atoms_in_HSE06": {"orbital_that_takes_the_carrier": "By Löwdin's projections at x = 0.5 and one k-point, which can make like atoms differ, it has 52% on O1 (mostly p) and 34% on O2 (mostly p), and 0% on the half of the atoms that is furthest from the defect.", "bonds_and_near_distances_that_change_most_Å_from_0_to_-1": ["O2–O1 1.435 → 2.418", "O1–Mg1 2.777 → 2.028", "O8–Mg1 2.183 → 2.876", "O2–Mg1 2.082 → 1.881", "Si1–O2 1.674 → 1.577", "Hf1–O3 2.311 → 2.394"], "columns": "atom | place at x = 0, in Å from the defect's middle | move to x = 1, in Å | moments at x = 0 and 1, in μB | Bader charges likewise", "nearest_atoms": ["O1 | -0.11 1.20 0.01 | 0.18 -0.28 -0.79 | 0.00 0.75 | -0.65 -0.86", "Hf1 | -1.51 0.07 -1.02 | -0.18 -0.03 -0.19 | 0.00 0.03 | 2.79 2.76", "Mg1 | 1.25 -1.06 0.89 | -0.29 0.59 -0.48 | 0.00 0.01 | 1.77 1.75", "O2 | 0.54 0.86 1.25 | -0.06 0.04 0.35 | 0.00 0.16 | -0.96 -1.53", "O3 | -0.61 -1.46 0.46 | -0.08 -0.02 -0.11 | 0.00 0.00 | -1.63 -1.64", "O4 | 2.08 -0.76 -0.71 | 0.30 -0.10 0.03 | 0.00 0.00 | -1.66 -1.66", "O5 | -3.12 -0.37 -0.09 | -0.05 0.02 0.04 | 0.00 0.01 | -1.49 -1.51", "O6 | -1.59 -1.21 -2.50 | -0.23 0.01 -0.20 | 0.00 0.00 | -1.52 -1.51", "O7 | -2.31 1.46 -2.23 | -0.14 0.07 -0.05 | 0.00 0.00 | -1.53 -1.53", "O8 | 2.80 -1.04 2.44 | 0.09 0.06 0.04 | 0.00 0.00 | -1.70 -1.69", "Si1 | 1.41 2.15 1.88 | 0.01 -0.05 0.14 | 0.00 0.01 | 3.34 3.33"]}, "curves_in_HSE06": {"columns": "x | Q in u½Å | the cell's energy in eV above its own minimum, of Hf_Si–Mg_Si(0) | of Hf_Si–Mg_Si(-1). Brackets mark a point that the curve leaves out, as one charge's electrons are changing their state there or before it, and a dash one that wasn't obtained.", "points": ["-0.41 | -3.20 | 2.583 | –", "-0.31 | -2.39 | 1.408 | –", "-0.21 | -1.63 | 0.620 | –", "-0.12 | -0.94 | 0.192 | (4.803)", "0.00 | 0.00 | 0.000 | (4.220)", "0.12 | 0.98 | 0.165 | 3.155", "0.25 | 1.96 | 0.569 | 2.134", "0.38 | 2.94 | 1.093 | 1.369", "0.50 | 3.92 | 1.646 | 0.832", "0.62 | 4.90 | 2.165 | 0.461", "0.75 | 5.88 | 2.604 | 0.209", "0.88 | 6.86 | 2.936 | 0.055", "1.00 | 7.84 | 3.206 | 0.000", "1.20 | 9.44 | 3.657 | 0.168", "1.38 | 10.81 | 4.190 | 0.621", "1.56 | 12.21 | (4.965) | 1.400", "1.75 | 13.73 | (6.098) | 2.578"]}, "host_crystal": {"primitive_cell_Å": ["4.9192 0.0000 0.0000", "-2.4596 4.2602 0.0000", "0.0000 0.0000 5.4160"], "supercell_matrix": [[-2, 1, 0], [-2, -3, 0], [2, 1, 2]], "nearest_image_Å": 13, "means_over_directions_in_r²SCAN": {"optical_permittivity": 2.4, "static_permittivity": 4.5, "mean_longitudinal_optical_phonon_meV": 124}, "masses_of_one_band_and_valley_in_HSE06": {"electron": {"density_of_states": 0.49, "harmonic_mean": 0.49}, "hole": {"density_of_states": 4.2, "harmonic_mean": 3.0}}}, "notes_on_the_results": {"notes_with_values_in_HSE06_unless_they_name_another_method": ["In Hf_Si–Mg_Si(0), Mg has left its site.", "At the other charge's structure Hf_Si–Mg_Si(0) has a lower electronic state than the one whose values are given: by 0.85 eV in HSE06 (net spin 2 μB), 2.00 eV in DD-r²SCAN (net spin 2 μB), 1.46 eV in HISS (net spin 2 μB) and 0.44 eV in r²SCAN (net spin 2 μB).", "In HSE06, DD-r²SCAN, HISS and r²SCAN the carrier changes its orbital on the defect between the minima. The curves keep to one orbital, so barriers beyond that change are less sure.", "In HSE06, DD-r²SCAN, HISS and r²SCAN an atom moves by over 0.6 Å, so one straight vibration describes the change only roughly.", "A level that involves a strongly relaxed state can depend on the cell. "]}, "run_times": ["HSE06 relaxation and search for lower electronic states in our DFT code, 3 runs (144 atoms): 23 to 33 s each on one H100.", "HSE06 in our DFT code: both charges' relaxations, the points of both curves, and the searches for lower electronic states (144 atoms): 222 s on one H100.", "HSE06 relaxation of the perfect supercell, and band edges in the primitive cell, in our DFT code (144 atoms): 15 s on one H200.", "HSE06 electron–phonon couplings with the band edges in our DFT code (144 atoms): 52 s on one H100.", "DD-r²SCAN in our DFT code: both charges' relaxations, the points of both curves, and the searches for lower electronic states (144 atoms): 377 s on one H100.", "DD-r²SCAN relaxation of the perfect supercell, and band edges in the primitive cell, in our DFT code (144 atoms): 14 s on one H200.", "HISS in our DFT code: both charges' relaxations, the points of both curves, and the searches for lower electronic states (144 atoms): 303 s on one H100.", "HISS relaxation of the perfect supercell, and band edges in the primitive cell, in our DFT code (144 atoms): 24 s on one H200.", "r²SCAN in our DFT code: both charges' relaxations, the points of both curves, and the searches for lower electronic states (144 atoms): 1,015 s on 32 vCPUs (AMD EPYC 9755).", "r²SCAN relaxation of the perfect supercell, and band edges in the primitive cell, in our DFT code (144 atoms): 10 s on 32 vCPUs (AMD EPYC)."]}